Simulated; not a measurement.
{"formula": "Sb5O6(PO4)", "space_group": "P2_12_12_1", "property": "Bader charges", "method": {"name": "r²SCAN, with Bader's analysis of the density", "program": "our DFT code", "known_error": "In our tests on over 100 crystals, our DFT code's and VASP's mean charges of an element differed by 0.01 e in the median, and by about 0.3 e at most, in perchlorates, where our DFT code's match a calculation with all the electrons."}, "notes": ["Sites are numbered by element in the order of the structure's list, and are given only where an element's atoms differ by 0.05 e or more.", "A Bader charge is not an oxidation state: in a salt it's usually smaller, and in an alloy it also counts how the atoms share the space.", "Our own script averages the atoms' charges, and gives any maximum of the density on a bond between two like atoms of a non-metal or metalloid to those atoms.", "The values leave out spin–orbit coupling.", "The remaining notes are on the crystal's structure and ground state.", "The gap in r²SCAN is typically 20 to 30% too narrow, by our tests."], "values": {"mean_charges_e": {"Sb": 2.0, "P": 3.86, "O": -1.38}, "charges_of_unlike_sites_e": {"Sb1": 1.95, "Sb2": 1.98, "Sb3": 2.04, "Sb4": 2.03, "Sb5": 1.99, "O1": -1.3, "O2": -1.29, "O3": -1.55, "O4": -1.53, "O5": -1.48, "O6": -1.27, "O7": -1.3, "O8": -1.3, "O9": -1.55, "O10": -1.28}, "mean_basin_volumes_Å3": {"Sb": 19.6, "P": 2.9, "O": 14.5}}, "structure": {"cell": {"a": 6.838, "b": 7.187, "c": 20.028}, "sites": [["Sb", "4a", 0.0903, 0.2305, 0.1456], ["Sb", "4a", 0.0915, 0.4957, 0.8047], ["Sb", "4a", 0.1092, 0.5339, 0.5004], ["Sb", "4a", 0.1244, 0.7232, 0.1886], ["Sb", "4a", 0.1493, 0.979, 0.8393], ["P", "4a", 0.0967, 0.0952, 0.5271], ["O", "4a", 0.0323, 0.9803, 0.3434], ["O", "4a", 0.0674, 0.6308, 0.2803], ["O", "4a", 0.0668, 0.1767, 0.5973], ["O", "4a", 0.0764, 0.4707, 0.9944], ["O", "4a", 0.1127, 0.2611, 0.4757], ["O", "4a", 0.1215, 0.6288, 0.4099], ["O", "4a", 0.1546, 0.09, 0.7463], ["O", "4a", 0.1502, 0.454, 0.7025], ["O", "4a", 0.2166, 0.0222, 0.0222], ["O", "4a", 0.2256, 0.737, 0.7999]], "relaxed_in": "r²SCAN", "starting_structure": "a measured one from the Crystallography Open Database"}, "ground_state": {"method": "r²SCAN", "program": "our DFT code", "energy_above_hull_meV_per_atom": 6, "magnetic_order": "none"}, "run_times": {"this_property": ["Our DFT code, r²SCAN single point with Bader charges (64 atoms, 50 k-points): 2.0 min on 16 vCPUs (AMD EPYC)."]}}